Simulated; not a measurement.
{"material": "amorphous La₀.₉Lu₀.₁O₀.₉₁N₀.₃₉ on GaP", "family": "amorphous insulators on silicon, germanium and other cubic channels", "design": {"channel": "GaP", "host": "La", "guest": "Lu", "share": 0.1, "nitrogen": 0.3}, "what": "one cell of amorphous La₀.₉Lu₀.₁O₀.₉₁N₀.₃₉", "formula": "La36Lu4N16O36", "method": "Quenched from the melt with the learned potential PET-MAD, which also gave the vibrations, and relaxed with its cell in r²SCAN (our DFT code). The gap with vibrations is from one snapshot, so its difference from the gap at rest is noisy. A gap is at Γ. It passes over one filled level for every 20 anions, and up to as many empty ones that are spread over fewer than ten atoms. The optical permittivity is from r²SCAN in VASP.", "check_against_measurements": {"summary": "This method failed its check, against internal photoemission from one group on 12 channels and photoemission from seven groups on silicon. Between channels, a change in the insulator's conduction edge over the channel's valence edge was 0.68 eV off (root mean square), where 0.5 was allowed and predicting no change gives 0.70. A change of insulator was 0.69 eV off for electrons, against 0.64, and 0.87 for holes, against 0.92. Without silica, both were about twice as far off as predicting no change. Against internal photoemission, the conduction edges of insulators other than silica lay 0.5 eV too low on silicon, on average, and 0.5 eV too high on germanium. Barriers for holes were 0.7 eV too high on average, and Al₂O₃'s and HfO₂'s on silicon 0.9 to 2.3 eV too high. Nine of the alloy channels weren't compared, SiGe among them. The channel's gap, which the barrier for electrons subtracts, is unchecked, as are the density, the permittivity and the bonds.", "properties": {}}, "caveats": ["By our own rule, a cell is partly crystallised if its cations' strongest Bragg peak is over half a perfect crystal's. Glassy ones have 0.15 to 0.4 of it, and some lie between.", "The hybrid's gaps of these glasses can miss those of real films by about 2 eV either way. Silica's is 9.9 eV against a measured 8.9 (Afanas'ev and Stesmans, 2000)."], "quench_ps": 13.8, "partly_crystallised": false, "density_g_cm3": 6.121, "optical_permittivity_zz": 5.021, "gap_ev": {"r2scan": 2.151, "hse06": 2.883, "dielectric_dependent_pbe0": 3.249, "dielectric_dependent_pbe0_with_vibrations": 3.191}, "cations": {"La": {"anions_around": 5.694, "median_bond_angstrom": 2.48}, "Lu": {"anions_around": 4.75, "median_bond_angstrom": 2.164}}, "largest_force_left_ev_angstrom": 0.029, "structure_from_learned_potential": {"lattice_angstrom": [[12.085, 0.0, 0.0], [0.0, 12.085, 0.0], [0.0, 0.0, 12.085]], "sites_fractional": [["La", 0.0035, 0.8241, 0.4051], ["La", 0.73, 0.8347, 0.5913], ["La", 0.7627, 0.1241, 0.0237], ["La", 0.7624, 0.0174, 0.3177], ["Lu", 0.7453, 0.7225, 0.9581], ["La", 0.4322, 0.9305, 0.397], ["La", 0.3788, 0.6386, 0.8943], ["La", 0.0531, 0.1734, 0.1379], ["N", 0.4481, 0.3293, 0.1955], ["La", 0.4518, 0.462, 0.34], ["N", 0.4568, 0.4566, 0.961], ["O", 0.2226, 0.5416, 0.9671], ["La", 0.3562, 0.1532, 0.2063], ["La", 0.5465, 0.8694, 0.8206], ["N", 0.4401, 0.0264, 0.884], ["N", 0.5021, 0.2537, 0.7137], ["O", 0.3848, 0.9517, 0.1946], ["La", 0.6567, 0.719, 0.3101], ["N", 0.9503, 0.4645, 0.3629], ["Lu", 0.0995, 0.4311, 0.9038], ["La", 0.8396, 0.4061, 0.9719], ["N", 0.3443, 0.7603, 0.4182], ["La", 0.4418, 0.6662, 0.5641], ["O", 0.7994, 0.1925, 0.225], ["O", 0.4666, 0.4553, 0.5303], ["La", 0.1063, 0.7046, 0.982], ["La", 0.5613, 0.925, 0.1117], ["O", 0.7154, 0.746, 0.7661], ["La", 0.9322, 0.6517, 0.767], ["La", 0.2018, 0.1419, 0.5054], ["O", 0.75, 0.4526, 0.6282], ["La", 0.8249, 0.5728, 0.4869], ["O", 0.0084, 0.1556, 0.7194], ["La", 0.203, 0.8598, 0.6987], ["O", 0.5749, 0.1238, 0.1192], ["O", 0.9041, 0.7109, 0.5859], ["La", 0.9291, 0.8745, 0.127], ["La", 0.2925, 0.9495, 0.994], ["O", 0.2839, 0.7593, 0.0396], ["La", 0.8552, 0.2958, 0.3804], ["O", 0.2618, 0.086, 0.6783], ["O", 0.9982, 0.5321, 0.0245], ["O", 0.037, 0.2861, 0.9838], ["O", 0.8411, 0.9234, 0.4641], ["N", 0.9193, 0.7847, 0.9362], ["O", 0.0329, 0.2195, 0.4208], ["N", 0.6772, 0.357, 0.063], ["N", 0.6016, 0.904, 0.3095], ["O", 0.1909, 0.2831, 0.2214], ["O", 0.345, 0.1062, 0.3915], ["La", 0.9381, 0.9563, 0.8496], ["La", 0.6163, 0.3259, 0.5565], ["O", 0.239, 0.3304, 0.5235], ["La", 0.1389, 0.3953, 0.3721], ["O", 0.5559, 0.9812, 0.6405], ["N", 0.5564, 0.7423, 0.9699], ["O", 0.1154, 0.7003, 0.7812], ["Lu", 0.4296, 0.0892, 0.7183], ["Lu", 0.6236, 0.2738, 0.2063], ["O", 0.7118, 0.9944, 0.8939], ["N", 0.144, 0.9429, 0.8601], ["La", 0.1552, 0.1519, 0.8427], ["O", 0.2149, 0.1174, 0.0588], ["O", 0.101, 0.9457, 0.5364], ["O", 0.8362, 0.9766, 0.6877], ["O", 0.3847, 0.7849, 0.7319], ["O", 0.9754, 0.4637, 0.7874], ["O", 0.8533, 0.7045, 0.3467], ["O", 0.9614, 0.9748, 0.2838], ["O", 0.5132, 0.6084, 0.2393], ["O", 0.755, 0.9506, 0.1374], ["La", 0.6953, 0.1048, 0.7308], ["La", 0.639, 0.5643, 0.7471], ["O", 0.9466, 0.0481, 0.0251], ["O", 0.6497, 0.3591, 0.366], ["N", 0.0713, 0.7381, 0.2115], ["La", 0.5938, 0.5423, 0.072], ["N", 0.7895, 0.208, 0.5581], ["La", 0.5409, 0.2869, 0.93], ["La", 0.9428, 0.0665, 0.5551], ["La", 0.8857, 0.312, 0.7068], ["La", 0.9367, 0.5924, 0.2038], ["N", 0.6367, 0.677, 0.5115], ["O", 0.2224, 0.3314, 0.8238], ["N", 0.763, 0.2508, 0.8481], ["N", 0.7448, 0.5548, 0.9006], ["La", 0.2762, 0.7111, 0.2394], ["O", 0.7603, 0.6707, 0.1318], ["O", 0.4348, 0.5553, 0.7299], ["La", 0.2988, 0.4108, 0.0922], ["La", 0.349, 0.3843, 0.6838], ["O", 0.271, 0.5131, 0.2598]]}, "structure_after_r2scan": {"lattice_angstrom": [[12.425, -0.003, 0.196], [-0.003, 12.912, 0.443], [0.196, 0.443, 11.012]], "sites_fractional": [["La", 0.028, 0.8379, 0.4176], ["La", 0.7704, 0.8104, 0.6015], ["La", 0.8082, 0.1721, 0.0089], ["La", 0.7745, 0.0031, 0.2904], ["Lu", 0.7353, 0.7095, 0.9393], ["La", 0.4543, 0.9349, 0.3935], ["La", 0.3347, 0.6273, 0.8647], ["La", 0.0405, 0.1849, 0.1836], ["N", 0.4486, 0.3154, 0.1954], ["La", 0.4299, 0.4106, 0.3744], ["N", 0.4464, 0.4402, 0.9075], ["O", 0.204, 0.5305, 0.9915], ["La", 0.3392, 0.1515, 0.2092], ["La", 0.5256, 0.8333, 0.7721], ["N", 0.4522, 0.9752, 0.8979], ["N", 0.4968, 0.2321, 0.7323], ["O", 0.4182, 0.9919, 0.1804], ["La", 0.6286, 0.7125, 0.3229], ["N", 0.9549, 0.4832, 0.3485], ["Lu", 0.0803, 0.4208, 0.9279], ["La", 0.8214, 0.4367, 0.9509], ["N", 0.3718, 0.7734, 0.3887], ["La", 0.4134, 0.6583, 0.5525], ["O", 0.8026, 0.1955, 0.2303], ["O", 0.4941, 0.4567, 0.5739], ["La", 0.1069, 0.7013, 0.0158], ["La", 0.5899, 0.9763, 0.0621], ["O", 0.713, 0.8421, 0.8156], ["La", 0.9676, 0.6426, 0.7883], ["La", 0.2029, 0.1504, 0.5298], ["O", 0.7968, 0.416, 0.5629], ["La", 0.8864, 0.5643, 0.5104], ["O", 0.0415, 0.1674, 0.6802], ["La", 0.195, 0.8757, 0.7214], ["O", 0.6114, 0.1449, 0.0968], ["O", 0.9463, 0.7299, 0.5911], ["La", 0.0158, 0.9316, 0.1059], ["La", 0.3031, 0.9285, 0.0305], ["O", 0.2983, 0.7434, 0.0456], ["La", 0.8376, 0.3168, 0.3784], ["O", 0.2635, 0.0775, 0.7097], ["O", 0.9775, 0.5398, 0.0106], ["O", 0.9706, 0.3048, 0.0067], ["O", 0.8568, 0.9093, 0.4467], ["N", 0.9126, 0.7594, 0.9529], ["O", 0.0217, 0.2356, 0.3948], ["N", 0.6713, 0.3887, 0.0704], ["N", 0.6184, 0.8936, 0.2849], ["O", 0.1878, 0.287, 0.2113], ["O", 0.3345, 0.09, 0.4033], ["La", 0.8743, 0.9333, 0.8769], ["La", 0.6289, 0.3301, 0.5965], ["O", 0.2671, 0.3263, 0.5078], ["La", 0.1312, 0.3968, 0.3649], ["O", 0.5368, 0.9932, 0.6208], ["N", 0.5523, 0.6665, 0.8955], ["O", 0.1457, 0.7115, 0.8087], ["Lu", 0.4299, 0.0776, 0.7346], ["Lu", 0.62, 0.274, 0.2105], ["O", 0.7223, 0.0531, 0.8954], ["N", 0.1387, 0.9295, 0.9135], ["La", 0.1325, 0.1278, 0.8713], ["O", 0.1884, 0.0845, 0.0983], ["O", 0.1075, 0.9574, 0.5458], ["O", 0.8399, 0.9784, 0.6747], ["O", 0.3603, 0.7745, 0.7072], ["O", 0.9948, 0.4539, 0.7668], ["O", 0.8062, 0.6773, 0.3744], ["O", 0.9932, 0.0165, 0.2846], ["O", 0.4872, 0.5843, 0.2754], ["O", 0.8161, 0.9651, 0.1013], ["La", 0.6913, 0.0877, 0.6971], ["La", 0.6083, 0.5633, 0.7423], ["O", 0.9697, 0.0881, 0.9724], ["O", 0.628, 0.3319, 0.3855], ["N", 0.0523, 0.7652, 0.2202], ["La", 0.5577, 0.5323, 0.0775], ["N", 0.8025, 0.1926, 0.5544], ["La", 0.5601, 0.2821, 0.9247], ["La", 0.9464, 0.072, 0.5258], ["La", 0.9034, 0.3007, 0.696], ["La", 0.8996, 0.6303, 0.1932], ["N", 0.5971, 0.7116, 0.5909], ["O", 0.2142, 0.3126, 0.8931], ["N", 0.7458, 0.2931, 0.8241], ["N", 0.7787, 0.5908, 0.8183], ["La", 0.3124, 0.6716, 0.2452], ["O", 0.711, 0.6453, 0.1288], ["O", 0.3095, 0.5471, 0.6914], ["La", 0.3069, 0.3905, 0.0656], ["La", 0.3455, 0.3749, 0.7178], ["O", 0.2761, 0.4925, 0.2785]]}, "run_times": ["r²SCAN and HSE06 on the channel's crystal in our DFT code (8 atoms): 15 s on 16 vCPUs (AMD EPYC).", "melt, quench and vibrations of the glass with PET-MAD, 6 runs (92 atoms): 1,698 to 2,398 s each on 4 vCPUs (AMD EPYC).", "r²SCAN relaxation of the glass in our DFT code, 6 runs (92 atoms): 297 to 1,045 s each on 16 vCPUs (AMD EPYC).", "levels of the glass in our DFT code, once with HSE06 and twice with dielectric-dependent PBE0, 6 runs (92 atoms): 598 to 1,269 s each on 16 vCPUs (AMD EPYC, Intel Xeon).", "melt and quench of the insulator on the channel with PET-MAD, 10 runs (209 atoms): 446 to 1,494 s each on 16 vCPUs (AMD EPYC, Intel Xeon).", "r²SCAN relaxation of the stack in our DFT code, 10 runs (209 atoms): 234 to 808 s each on 16 vCPUs (AMD EPYC, Intel Xeon)."]}